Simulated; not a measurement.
{"formula": "CeAsO3", "space_group": "P2_1/m", "property": "refractive index and optical absorption", "method": {"name": "r²SCAN+U by independent particles, moved to HSE06's gap, without excitons, local fields, phonons or spin–orbit coupling", "program": "dft", "known_error": "We have no test on magnets, and in our tests on 54 other crystals with direct gaps over 1.2 eV, it missed the refractive index measured below the gap by 3% on average."}, "notes": ["In a magnet one shift for all transitions is crude, and those within an ion's own shell, which colour many such crystals, are missing. r²SCAN+U misplaces the f levels of Ce, so the transitions from or to them are unreliable.", "Spin–orbit coupling, which is left out, splits a partly filled f shell, and may change the gap and this spectrum markedly.", "The onsets share the error of HSE06's gap. We have no test on such magnets, and in our tests on 44 magnetic insulators of 3d metals HSE06 missed the measured gap by 0.7 eV on average.", "Coordinates of k are in the reciprocal axes of the conventional cell.", "The remaining notes are on the crystal's structure and ground state.", "A real form can lie above another if it is made at high pressure or temperature. DFT can also misrank two forms, as r²SCAN puts rutile above anatase, and hcp Co above bcc.", "In our tests on UO₂, CeO₂ and CeF₃, the gap in r²SCAN+U was about 1 to 3 eV too narrow (against the measured gaps in Chen and Kaltsoyannis, J. Phys. Chem. C 126, 11426, 2022; Lukens et al., Chemical Science, 2023; and Itoh et al., Journal of Luminescence, 2009).", "r²SCAN+U can choose the wrong magnetic order, or give one to a crystal that really has none."], "caution": "Some of these results are doubtful; see the notes after them.", "structure": {"cell": {"a": 4.413, "b": 5.287, "c": 6.166, "beta": 105.45}, "sites": [["Ce", "2e", 0.1626, 0.25, 0.296], ["As", "2e", 0.4224, 0.25, 0.8544], ["O", "2e", 0.8301, 0.25, 0.88], ["O", "4f", 0.3064, 0.0023, 0.657]], "relaxed_in": "r²SCAN+U (U = 1 eV on Ce)", "starting_structure": "a calculated one from the Materials Project"}, "values": {"refractive_index_at_long_wavelengths": 2.04, "electronic_permittivity": 4.18, "refractive_index_at_589_nm": 2.09, "refractive_index_at_589_nm_by_polarisation": {"at 6° from c": 2.06, "along b": 2.08, "nearly perpendicular to the bc plane": 2.11}, "birefringence_at_long_wavelengths": 0.043, "birefringence_at_589_nm": 0.045, "abbe_number": 37, "onset_of_direct_absorption_at_1_per_μm_eV": 3.67, "onset_above_band_gap_eV": 0.14, "onset_of_direct_absorption_at_10_per_μm_eV": 5.43, "direct_absorption_at_589_nm_per_μm": 0, "efficiency_of_an_ideal_solar_cell_0.5_μm_thick_by_direct_absorption_percent": 0.5}, "ground_state": {"method": "r²SCAN+U", "program": "dft", "energy_above_hull_meV_per_atom": 21, "magnetic_order": "ferromagnetic", "kind_of_order_is_decided_in_this_method": false}, "notes_on_the_results": {"notes": ["Every transition is moved up by 1.73 eV, which makes the least direct gap 3.54 eV, as in HSE06. That is also its band gap, to within 0.02 eV.", "The transition across r²SCAN+U's least direct gap, at a point near k = (0.5, 0.17, −0.5), is weak: its Kane energy 2|p|²/m is 0.02 eV, as a mean over polarisations. That is summed over the 2 transitions within about 0.03 eV of the lowest. No transition at that point up to 3.0 eV higher has a mean Kane energy of 1 eV.", "Some polarisation reaches 1 per μm at 3.57 eV, but from 3.89 to 4.12 eV none does, and only at 4.91 eV do they all. The first polarisation lies at 26° from c and the last at 35° from c, 61° apart. In between, the strongest absorption falls back to 0.02 per μm, at 3.97 eV.", "Up to 11 eV, the mean ε₂, smoothed by 0.1 eV, has peaks of 5.0 at 8.0 eV and 5.8 at 10.4 eV.", "A weaker band lies below the main absorption, and the onset at 1 per μm may be either's.", "The remaining notes are on the crystal's structure and ground state.", "Another structure of this formula, one from the Materials Project in space group P2_1/c, lies 14 meV per atom below the crystal.", "The magnetic order is undecided, since the lowest states are too close to rank with confidence.", "The gap depends on the order: in r²SCAN+U and on the same k-points, another state, with opposed spins and no net moment, has a gap that is 0.06 eV wider."]}, "run_times": {"this_property": ["HSE06 single point with band energies (10 atoms, 48 k-points, bands at 5 k-points, spin-polarised): 2.6 min on 16 vCPUs (AMD EPYC).", "r²SCAN+U single point with independent-particle optics, 2 runs (10 atoms, 280 k-points, spin-polarised): 37 s (1 k-point for the optics, 39 empty bands) and 3.5 min (55 empty bands, k·p interpolation between the k-points) on 16 vCPUs (AMD EPYC).", "Together these used 1.8 vCPU-hours."]}}